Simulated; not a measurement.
{"formula": "NdP5", "space_group": "P2_1/m", "property": "orbital make-up of the electronic states", "method": {"name": "r²SCAN, with Löwdin's projections of the states", "program": "our DFT code", "known_error": "In our tests on 61 crystals, our DFT code and VASP agreed within 0.05 eV on a centre and 1 point on a share nine times in ten, but another choice of orbitals often changes a share by 10 to 60% of itself, and typically moves a centre by 0.1 eV, or by 0.3 for an early metal's d and 0.7 for a metal's p."}, "notes": ["Our DFT code projects the states on free atoms' orbitals, made orthogonal by Löwdin's method, and our own script averages over energy, so counts and shares are approximate.", "A shell's centre is the mean energy of the middle 80% of its filled states, over all its element's atoms, and its marks are the means around their 10% and 90% points. Its count includes its share of the bonds, so a formally empty shell has one too.", "Energies are from the valence-band top, and states are counted down to −17 eV. A shell may have gaps between its marks, so its centre is a mean and needn't be a level. Weight in a distant band can pull a mark far out, and the centre too.", "The shares of the highest filled and the lowest empty state are means over any states that are degenerate with them. Those within 0.3 eV can differ, since a flatter band nearby can outweigh that state.", "The rest of the states lies in shells that aren't named, such as most elements' outer s, or in no orbital, as between the atoms. Most metals' empty p shells aren't projected on, so their neighbours' counts and shares take in part of that weight.", "The d shell of Nd is wide enough to take in part of the neighbours' states, so its weight in the filled states can be too high.", "The remaining notes are on the crystal's structure and ground state.", "Nd is calculated as trivalent, with its 4f electrons held in the core, so their moment and levels are left out. Its PAW file is pslibrary's, regenerated with an added f projector that was set by agreement with VASP."], "caution": "The crystal's structure or ground state is in some doubt; see the notes after the results.", "values": {"filled_shells": {"Nd 5d": {"electrons_per_atom": 1.9, "centre_eV": -2.89, "lower_mark_eV": -8.8, "upper_mark_eV": -0.8}, "P 3p": {"electrons_per_atom": 3.5, "centre_eV": -3.9, "lower_mark_eV": -9.6, "upper_mark_eV": -1.2}}, "shares_within_0.3_eV_of_the_valence_band_top_percent": {"P 3p": 85, "Nd 5d": 10, "the rest": 5}, "shares_within_0.3_eV_of_the_conduction_band_bottom_percent": {"P 3p": 52, "Nd 5d": 24, "the rest": 24}, "shares_of_the_highest_filled_state_percent": {"P 3p": 85, "Nd 5d": 10, "the rest": 4}, "shares_of_the_lowest_empty_state_percent": {"P 3p": 51, "Nd 5d": 23, "the rest": 26}}, "structure": {"cell": {"a": 5.06, "b": 9.58, "c": 5.471, "beta": 102.19}, "sites": [["Nd", "2e", 0.0084, 0.25, 0.3491], ["P", "2e", 0.2924, 0.25, 0.9011], ["P", "4f", 0.2946, 0.5303, 0.4014], ["P", "4f", 0.3858, 0.5901, 0.0481]], "relaxed_in": "r²SCAN", "starting_structure": "a calculated one from the Materials Project"}, "ground_state": {"method": "r²SCAN", "program": "our DFT code", "energy_above_hull_meV_per_atom": 0, "magnetic_order_without_4f_moments": "none"}, "notes_on_the_results": {"notes": ["The remaining notes are on the crystal's structure and ground state.", "In r²SCAN, a gap as narrow as this crystal's is often half the real one, or less."]}, "run_times": {"this_property": ["Our DFT code, r²SCAN single point with density of states (12 atoms, 108 k-points, 726-point k-mesh for the density of states): 27 s on 16 vCPUs (AMD EPYC)."]}}